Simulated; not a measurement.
{"formula": "Fr2VOF4·H2O", "space_group": "C2/c", "property": "electric field gradients and quadrupole couplings", "method": {"name": "r²SCAN+U (U = 1 eV on V)", "program": "dft", "known_error": "In our tests on 74 crystals, none a known magnet or with a U, 83 quadrupole couplings lay typically 10% from the measured ones, but small ones can be far off, and in four salts with nearly degenerate d orbitals Fe's Mössbauer splittings were mostly 1.6 to 3 times too large."}, "notes": ["The gradients are for atoms at rest. Vzz is the tensor's principal value of largest size. A coupling is the size of eQVzz/h, for the isotope's tabulated quadrupole moment Q (Stone, IAEA, INDC(NDS)-0833, 2021). A site's number counts its element's sites in the structure's order.", "We haven't compared a gradient at Fr1 and Fr2 with measurement, so the known error doesn't cover it.", "The gradients are those of the magnetic state, whose order, uneven filling of the orbitals or slight distortion can give a site a gradient or an asymmetry that the structure's symmetry forbids. Where it makes a site's atoms differ, the largest is given. An NQR line leaves out the hyperfine field of that order, which would split it.", "Our tests had no ²H. Where water or a CH₃, NH₃ or NH₄ group turns, a measured coupling is an average, and can be far smaller.", "The values leave out spin–orbit coupling.", "The remaining notes are on the crystal's structure and ground state.", "Nearly all the compounds of Fr from which the hull is built are copies of like elements' compounds, so a missing competing phase is likelier than usual.", "In our tests on five chlorides and bromides, the gap in r²SCAN with a U was up to 1.5 eV too narrow. We have tested no fluoride, whose gap may be several eV too narrow.", "r²SCAN+U can choose the wrong magnetic order, or give one to a crystal that really has none.", "A U can give moments to a compound with one d electron that really has none, as it does the metal SrVO₃, and VO₂, whose ions really pair."], "caution": "Some of these results are doubtful; see the notes after them.", "structure": {"cell": {"a": 6.591, "b": 15.721, "c": 7.071, "beta": 92.72}, "sites": [["Fr", "4e", 0, 0.0532, 0.25], ["Fr", "4e", 0, 0.7531, 0.25], ["V", "4e", 0, 0.3715, 0.25], ["O", "4e", 0, 0.2682, 0.25], ["O", "4e", 0, 0.5156, 0.25], ["H", "8f", 0.0427, 0.449, 0.8585], ["F", "8f", 0.1662, 0.39, 0.0334], ["F", "8f", 0.2346, 0.3927, 0.4134]], "relaxed_in": "r²SCAN+U (U = 1 eV on V)", "starting_structure": "a guess, made by putting other elements into another crystal's structure, with its cell estimated from like compounds, by learned potentials and a fit to DFT's volumes"}, "values": {"sites": {"Fr1": {"Vzz_1e21_V_per_m2": -16.5, "asymmetry": 0.14}, "Fr2": {"Vzz_1e21_V_per_m2": -4.93, "asymmetry": 0.81}, "V": {"Vzz_1e21_V_per_m2": 5.53, "asymmetry": 0.47, "Vzz_axis": "along b (towards a neighbouring O)", "isotope": "51V", "quadrupole_coupling_size_MHz": 6.95, "highest_NQR_line_MHz": 1.46}, "O1": {"Vzz_1e21_V_per_m2": -1.74, "asymmetry": 0.35, "isotope": "17O", "quadrupole_coupling_size_MHz": 1.07, "highest_NQR_line_MHz": 0.315}, "O2": {"Vzz_1e21_V_per_m2": -14.6, "asymmetry": 0.74, "isotope": "17O", "quadrupole_coupling_size_MHz": 9.07, "highest_NQR_line_MHz": 2.51}, "H": {"Vzz_1e21_V_per_m2": 3.46, "asymmetry": 0.14, "isotope": "2H", "quadrupole_coupling_size_MHz": 0.239, "highest_NQR_line_MHz": 0.188}, "F1": {"Vzz_1e21_V_per_m2": 6.55, "asymmetry": 0.33}, "F2": {"Vzz_1e21_V_per_m2": 7.15, "asymmetry": 0.2}}}, "ground_state": {"method": "r²SCAN+U", "program": "dft", "energy_above_hull_meV_per_atom": 0, "magnetic_order": "ferromagnetic", "kind_of_order_is_decided_in_this_method": false}, "notes_on_the_results": {"notes": ["By Löwdin's projections, V's d orbitals hold 3.13 electrons, and dxy + dx²−y² − (dxz + dyz)/2 − dz² is +0.33, with z along the axis of Vzz. These counts move charge from anions to cations, so they compare only between sites with like neighbours, and to about 0.03 electron. A positive imbalance makes Vzz more positive, but uneven p orbitals, which aren't counted, often outweigh it.", "Where the asymmetry is near 1, Vzz's sign and axis say little.", "The remaining notes are on the crystal's structure and ground state.", "The magnetic order is undecided, since the lowest states are too close to rank with confidence.", "The gap depends on the order: in r²SCAN+U and on the same k-points, another state, with opposed spins and no net moment, has a gap that is 0.07 eV wider.", "The electrons with a U may settle in several states, and this is the lowest that a search found in this cell."]}, "run_times": {"this_property": ["r²SCAN+U single point with electric field gradients (22 atoms, 108 k-points, spin-polarised): 60 s on 16 vCPUs (Intel Xeon).", "r²SCAN+U single point (22 atoms, 108 k-points, spin-polarised): 82 s on 16 vCPUs (Intel Xeon).", "Together these used 38 vCPU-minutes."]}}